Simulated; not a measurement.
{"formula": "BaPt2Se3", "space_group": "P4_12_12", "property": "spin–orbit splittings at the band edges", "method": {"name": "r²SCAN with spin–orbit coupling", "program": "dft", "known_error": "In our tests on 11 semiconductors with no atom heavier than tellurium, r²SCAN's split-off energies were typically 5% under the measured ones (in Carrier and Wei, arXiv:cond-mat/0403409), while its gaps are usually too narrow, and its spin splittings have had only one test against measurement (Sakano et al., arXiv:1205.3005)."}, "notes": ["The bands, and so the gap, were made self-consistent with spin–orbit coupling, with no atom moved.", "Coordinates of k are in the reciprocal axes of the conventional cell.", "The remaining notes are on the crystal's structure and ground state.", "The gap in r²SCAN+rVV10 is typically 20 to 30% too narrow, by our tests."], "caution": "Some of these results are doubtful; see the notes after them.", "structure": {"cell": {"a": 7.038, "c": 12.952}, "sites": [["Ba", "4a", 0.1522, 0.1522, 0], ["Pt", "8b", 0.0068, 0.249, 0.3752], ["Se", "4a", 0.7432, 0.7432, 0], ["Se", "8b", 0.1418, 0.2565, 0.7449]], "relaxed_in": "r²SCAN+rVV10", "starting_structure": "a guess, made by putting other elements into another crystal's structure, and relaxing or resizing it with learned potentials"}, "values": {"r²SCAN_gap_without_the_coupling_eV": 1.11, "r²SCAN_gap_with_the_coupling_eV": 1.08, "valence_top_at": "near k = (0.04, 0.04, 0)", "conduction_bottom_at": "near k = (0.33, 0.33, 0)", "valence_spin_splitting_meV": 16, "valence_spin_splitting_coefficient_α_eV_Å": 0.15, "conduction_spin_splitting_meV": 16}, "ground_state": {"method": "r²SCAN+rVV10", "program": "dft", "energy_above_hull_meV_per_atom": 38, "magnetic_order": "none"}, "notes_on_the_results": {"notes": ["r²SCAN's gap with the coupling, 1.08 eV, is well under HSE06's with spin–orbit coupling, 1.83, which can make the spin splittings many times too large.", "Without the coupling, neither edge is a threefold level that lies clear of the other bands, so no split-off energy is given.", "Spins at the valence edge: the band's two branches lie 16 meV apart. The edge lies 0.053 Å⁻¹ from Γ, where time reversal makes them meet, and 3.9 meV higher than the band there. Near Γ they part by 2αk, with a linear coefficient α of 0.15 eV Å across [0 0 1] and 0.10 along it. The spins point towards the point or away from it, in a radial pattern. Their component along any one axis makes up at most 42% of their squared length, with each direction of k weighted by its splitting squared. Rashba's pattern makes up 0% of the spins' squared length, with the same weights.", "Spins at the conduction edge: the band's two branches lie 16 meV apart. The edge is a valley away from the k-points at which time reversal makes them meet, so it has no linear coefficient.", "The remaining notes are on the crystal's structure and ground state.", "Another structure of this formula, one built by analogy with a form of BaPt₂S₃, in space group P4_12_12 too but with its atoms arranged differently, lies 32 meV per atom below the crystal."]}, "run_times": {"this_property": ["r²SCAN single point, 2 runs (24 atoms): 18 s (16 k-points) and 27 s (64 k-points) on 4 vCPUs (AMD EPYC).", "r²SCAN single point with band energies, 2 runs (24 atoms, 16 k-points): 33 s (bands at 23 k-points) and 36 s (bands at 31 k-points) on 16 vCPUs (Intel Xeon).", "r²SCAN+SOC single point with band energies (24 atoms, 16 k-points, with a search for the band edges over many further k-points): 6.7 min on 16 vCPUs (Intel Xeon).", "Together these used 2.1 vCPU-hours."]}}